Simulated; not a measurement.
{"formula": "RhAl", "space_group": "Pm-3m", "property": "dilute substitutional solute", "of": {"solute": "Te"}, "method": {"name": "r²SCAN supercell, relaxed in a fixed cell and corrected for its strain", "program": "dft", "known_error": "In pure non-magnetic metals, plain r²SCAN missed 22 measured heats of solution by 0.13 eV on average and up to 0.5, 32 changes of volume by 0.6 Å³ and up to 3.8, with transition metals' the worst, and 18 bindings with a vacancy by 0.07 eV and up to 0.2, and all three heats at saturation were 0.3 to 0.7 eV too high; no compound was checked."}, "notes": ["One atom of Te took the place of one of Al or Rh in a supercell of 64 atoms that repeats every 10.3 Å, and the atoms were relaxed in the fixed cell. Each of two unlike sites was calculated."], "caution": "Some of these results are doubtful; see the notes after them.", "values": {"replaces": "Al", "heat_of_solution_from_its_element_eV": 2.6, "chemical_potential_of_the_replaced_atom_for_that_heat_from_its_element_eV": -2.33, "heat_of_solution_at_saturation_eV": 3.39, "change_of_volume_Å3_per_solute_atom": 10.7, "strongest_binding_with_a_neighbouring_vacancy_that_is_not_rare_at_that_chemical_potential_eV": 0.88, "that_vacancy_is_of": "Al"}, "structure": {"cell": {"a": 2.978}, "sites": [["Rh", "1a", 0, 0, 0], ["Al", "1b", 0.5, 0.5, 0.5]], "relaxed_in": "r²SCAN", "starting_structure": "a calculated one from the Materials Project"}, "ground_state": {"method": "r²SCAN", "program": "dft", "energy_above_hull_meV_per_atom": 0, "magnetic_order": "none"}, "notes_on_the_results": {"notes": ["Its heat of solution on Al is 2.60 eV, counted from trigonal Te (space group P3_121). That is for the growth of the host that favours the solute most, with a chemical potential, counted from the element at 0 K, of −2.33 eV for Al, in equilibrium with elemental Rh. The heat would be 4.42 eV on Rh, in the growth that favours each. So those differences needn't be site preferences. The Te prefers the site of Al to that of Rh by 3.85 eV where the host is grown poorest in Al, and the site of Rh to that of Al by 0.20 eV where it is poorest in Rh. At saturation the heat on Al is 3.39 eV, with chemical potentials, counted from the elements at 0 K, of −0.79 eV for Te and −2.33 eV for Al, in equilibrium with solid RhTe (structure by analogy). That heat depends on how stable solid RhTe really is, for which only a predicted structure was used. The higher the heat at saturation, the less dissolves.", "With the Te on Al, relaxing moves the nearest atoms: 8 Rh by 0.04 Å outwards; 6 Al by 0.07 Å outwards. The Te stays on the site, and as nearest neighbours has 8 Rh at 2.62 Å and 6 Al at 3.05 Å. By the cell's stress and the host's bulk modulus, each atom of Te would swell the crystal by 10.7 Å³, or 81% of a mean atom's volume. For the fixed cell's strain, 0.06 eV has been taken off its energy there. For a large misfit, larger cells changed the heats by up to 0.2 eV in our three tests, and may change them by more. This state has no moments, and no run started with one on the solute.", "On Rh the Te would change the volume by +14.6 Å³, and has 8 Al at 2.71 Å and 6 Rh at 2.99 Å.", "Its binding energy with a vacancy of Al at 2.98 Å is 0.88 eV, so they attract. There the Te, which is on Al, moves 0.12 Å towards the empty site. With other neighbours it is 1.05 eV for Rh at 2.58 Å. Each is counted from the solute and the vacancy in cells of their own, with every cell corrected for its strain. A lone vacancy takes −0.20 eV on Al and 2.01 eV on Rh, in the growth for which the heat of solution is given. A kind that takes over 0.3 eV more than the cheapest is rare, and its binding doesn't count.", "No site between the atoms was calculated. Each cell was relaxed again after the Te, or a lone vacancy's neighbour, had been pushed 0.3 Å off its place, so that no symmetry could hold it. That gained no more than 0.02 eV. A lower form may still have been missed. Zero-point motion and the entropy of vibrations are left out."]}, "run_times": {"this_property": ["Choice of a supercell: 5 s on 16 vCPUs (AMD EPYC).", "r²SCAN single point, 3 runs (2 atoms, 6,912 k-points): 6 to 7 s each on 4 vCPUs (AMD EPYC), summing to 19 s.", "r²SCAN single point, 12 runs: from 17 s (64 atoms, 3×3×3 k-mesh, spin-polarised) to 84 s (63 atoms, 6×6×6 k-mesh) on 16 vCPUs (AMD EPYC), summing to 7.9 min.", "r²SCAN relaxation in a fixed cell, 18 runs (3×3×3 k-mesh): from 9 s (63 atoms, 5 steps) to 96 s (64 atoms, 5 steps) on 16 vCPUs (AMD EPYC), summing to 12 min.", "Together these used 5.3 vCPU-hours.", "Its runs, timed or not, include those on the perfect crystal, but not any shared ones behind its elements' energies and its competing phases."]}}